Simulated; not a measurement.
{"formula": "Ta2Pd3Se8", "space_group": "Pbam", "property": "point defect", "of": {"defect": "interstitial Pd"}, "method": {"name": "HSE06 supercell at one k-point, with the atoms held where r²SCAN left them after a search in PBEsol, and corrected for its size", "program": "VASP 6.6.1, with our DFT code for the band gap and the permittivities, and pydefect 0.10.1 for the correction"}, "notes": ["Charges from +4 to 0 were calculated, in a supercell of 78 atoms whose images lie 10.7 Å apart. There, at one mean-value k-point, away from Γ, VASP relaxed eleven defect structures with PBEsol, and then, with r²SCAN, the best at each charge that the defect held. A relaxation stops, often at its first step in the second functional, once it is predicted to gain under 4 meV more in the first or 8 meV in the second, and that gain is counted. One that runs out of steps may have up to 50 meV left. The size correction (after Kumagai and Oba) uses a static permittivity of 11.5 to 17.7 by axis.", "Each charge's spin was chosen at a k-point that splits degenerate levels, and in PBEsol unless another came close there, so a higher one may be the true one. Only its likeliest places were calculated, so a lower one may have been missed. Only the nearest neighbours are listed, so longer bonds may be left out."], "values": {"host_band_gap_eV": 1.24, "stable_charges": [1, 0], "further_charges_may_be_stable": true, "transition_levels": [{"charges": "+1/0", "above_valence_band_eV": 0.55, "below_conduction_band_eV": 0.68}]}, "structure": {"cell": {"a": 11.053, "b": 15.456, "c": 3.583}, "sites": [["Pd", "2a", 0, 0, 0], ["Pd", "4g", 0.1406, 0.2782, 0], ["Ta", "4h", 0.2007, 0.8769, 0.5], ["Se", "4g", 0.0322, 0.8434, 0], ["Se", "4g", 0.2223, 0.9996, 0], ["Se", "4h", 0.0679, 0.3759, 0.5], ["Se", "4h", 0.2334, 0.7134, 0.5]], "relaxed_in": "r²SCAN", "starting_structure": "a calculated one from the Materials Project"}, "ground_state": {"method": "r²SCAN", "program": "our DFT code", "energy_above_hull_meV_per_atom": 0, "magnetic_order": "none"}, "notes_on_the_results": {"notes": ["VASP then ran HSE06 on three of the defect's structures and on the perfect cell, with the atoms held. Those are the states that were stable in r²SCAN or might become so, with any other spin that lay lowest in PBEsol but that neither of the two could hold, and the hybrid hasn't tested any other charge. The valence-band top is the perfect cell's highest level, moved by r²SCAN's step from its k-point to the true top, and the gap of 1.2 eV is HSE06's by our DFT code. These values leave out spin–orbit coupling, which narrows the ground state's gap by 0.02 eV.", "As the Fermi level rises through the gap, the defect's charge goes from +1 to 0. (+1/0) lies 0.55 eV above the valence-band top and 0.68 eV below the conduction-band bottom. No negative state was found to be stable in the gap.", "Counting from the valence-band top, the study from r²SCAN's energies, in the same gap, has (+1/0) at 0.21 eV.", "At a charge of +1, with one unpaired electron and 51% of the atoms' spin on one Pd, it has 5 Se at 2.52 to 2.80 Å and 1 Pd at 2.90 Å. At a charge of 0, it has 5 Se at 2.50 to 2.79 Å and 1 Pd at 2.92 Å.", "Where Pd has a partly filled d or f shell, its levels are less sure, since its structures and spins come from semilocal functionals, and a hybrid too can misplace such a shell. This method has missed carriers that trap themselves on low-spin Co in its oxides, so it may miss one on Pd here, and a level near a band edge may in truth be deeper. No run was made at a negative charge, since the search stops where PBEsol shows no level of the defect's own for more electrons, so such a state isn't ruled out. Not every starting structure settled in the search for a distortion that traps an electron at a charge of +2, so a lower state at a charge of +1 may have been missed.", "The remaining notes are on the crystal's structure and ground state.", "At its size, the gap in r²SCAN is typically 20 to 40% too narrow, by our tests, and can be under half the real one."], "on_the_method": {"known_error": "This sort of defect wasn't checked systematically, but donors' levels deeper than 0.1 eV were 0.3 eV from measured ones on average, and anion vacancies' 0.5 eV."}}, "run_times": {"this_property": ["Our DFT code, r²SCAN single point (26 atoms, 20 k-points): 28 s on 4 vCPUs (AMD EPYC).", "Our DFT code, HSE06 single point with band energies (26 atoms, 24 k-points, bands at 5 k-points): 6.0 min on 32 vCPUs (AMD EPYC).", "Our DFT code, HSE06 single point (26 atoms, 24 k-points): 4.1 min on 32 vCPUs (AMD EPYC).", "Our DFT code, r²SCAN single point with band energies (26 atoms, 32 k-points, bands at 4 k-points): 44 s on 4 vCPUs (AMD EPYC).", "Our DFT code, r²SCAN DFPT Γ-point phonons, permittivity and Born charges with their ground state (26 atoms, 40 k-points, 144-point k-mesh for the density and further k-points of its own for the field's response): 18 s on one H100 GPU.", "pydefect, finite-size charge corrections, 12 runs: 2 to 4 s each on 4 vCPUs (Intel Xeon), summing to 28 s.", "Its runs, timed or not, include those on the perfect crystal, and the semilocal search for the defect's structures."]}}